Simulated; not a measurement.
{"fragment": "cyclo[C(CCH)CCHCHCH]", "formula": "C7H4", "face": "CoAl(110)", "about": "Part of a network of reactions for the thermal atomic layer deposition of CoAl on itself. The slab was cut from the crystal at rev-vdW-DF2's lattice (a = 2.839 Å), and is 6.2 Å thick, with its lowest 50% of atoms held and Al and Co outermost. It's the face that NiAl and RhAl have lowest in rev-vdW-DF2, and its surface energy is 5% above that of CoAl's own lowest, (210), at the middle of the film's range of chemical potentials. In rev-vdW-DF2's tests of this slab with Cl, CO and an adatom, a finer k-mesh than the energies' moved an energy of adsorption by up to 0.02 eV (0.8%), a wider cell (where the site was the same) by 0.006 eV (0.3%), and more held layers by 0.04 eV (1.9%), where the percentages are of those energies' mean size. The clean slab has no moment in rev-vdW-DF2, but r²SCAN+rVV10 has a magnetic state that is 41 meV an atom lower, which isn't used.", "method": "Plane-wave PAW DFT. rev-vdW-DF2 made the structures and vibrations, from starts that learned potentials proposed, and r²SCAN+rVV10, optB88-vdW and RPBE are single points on those structures. optB88-vdW is close kin to rev-vdW-DF2, so their agreement shows little, and RPBE has no dispersion, so it binds large fragments too weakly. A star marks what is adsorbed. Each fragment is alone in its cell on a clean face, where a film that grows is crowded and rough. Energies are electronic, with no zero-point energy unless they say so. The slab is Al32Co32, with its lowest 32 atoms held, in a cell of 0.91 nm² by 25 Å, with a dipole correction. Its k-mesh is 2×2 shifted for structures and 3×3 shifted for energies, which are extrapolated from a Gaussian smearing of 0.2 eV. Each energy had a search for lower electronic states. rev-vdW-DF2's also tested for a magnet, and the other methods have spin only where it found one. Free molecules and solids were relaxed in rev-vdW-DF2 too, in cells and meshes of their own, and each method has one cutoff for them and the slab. Atoms count as bonded within 1.22 times the sum of their covalent radii plus 0.1 Å, and hollows of different stacking aren't told apart. Wavenumbers are with the slab held still, so by the reduced mass the stretch of a bond to one of its atoms is too low, by up to about half where that atom is much the lighter.", "search": "The learned potential PET-MAD relaxed 112 starts, which were made by docking it at random sites. It then tried 96 changes to the lowest. Another learned potential relaxed 144 more starts. DFT relaxed 5 of the proposed structures.", "known_errors": ["Against 9 binding energies of H, O and small molecules on Ru, Rh and Ir, derived from measurements, the mean absolute error was 0.33 eV (29% of the mean size) in rev-vdW-DF2, 0.49 (43%) in r²SCAN+rVV10, 0.33 (29%) in optB88-vdW and 0.29 (25%) in RPBE. In rev-vdW-DF2, all of them were too strong. RPBE's error is mostly that of NH₃ and two alkanes, which it binds too weakly or not at all. In rev-vdW-DF2, 7 differences between them of over 0.2 eV (0.61 on average) were 25% off, and 100% had the right sign. So rev-vdW-DF2 missed our pass mark (0.2 eV and 25%, with differences under 50% off and 85% right in sign). Trends between faces are barely tested. No measured case had a halogen, a precursor or a large ligand, or was on Mo or a compound.", "A random 75 early fragments were searched again, about three times as hard and from another seed. In rev-vdW-DF2 that found a state over 0.1 eV lower (3% of a mean formation energy) in 6 of them, by at most 0.8 eV. The larger ones among them had had about 50 to 65 starts on PET-MAD, where later ones have 112."], "formation_energy_eV": {"reaction": "7 CH4(g) → cyclo[C(CCH)CCHCHCH]* + 12 H2(g)", "rev-vdW-DF2": 7.72, "r²SCAN+rVV10": 8.56, "optB88-vdW": 7.84, "RPBE": 9.91, "range": "2.19 eV, 26% of their mean size (0.84 eV without RPBE)", "signs": "agree"}, "in_rev-vdW-DF2": {"bonded": "C to 1 Al and 2 Co (×3); C to 1 Al; C to 1 Co", "bonds_to_the_slab_Å": {"C1–Co(s)": [2.03, 2.07], "C1–Al(s)": [2.12], "C3–Co(s)": [1.94, 2.25], "C3–Al(s)": [2.08], "C4–Al(s)": [2.3], "C5–Co(s)": [1.99, 2.22], "C5–Al(s)": [2.12], "C6–Co(s)": [2.17]}, "own_bonds_Å": {"C1–C3": 1.38, "C3–C4": 1.43, "C4–C5": 1.49, "C5–C6": 1.46, "C6–C8": 1.45, "C4–C10": 1.44, "C8–C10": 1.37}, "bader_charge_e": -1.97, "bader_charges_e": {"C1": -0.68, "C3": -0.59, "C4": -0.07, "C5": -0.58, "C6": -0.13, "C8": -0.04, "C10": -0.04}, "work_function_eV": {"clean": 5.0, "with_it": 4.53}, "d_band_centre_of_the_bonded_atoms_when_clean_eV": -0.72, "largest_move_of_a_slab_atom_Å": 0.31, "wavenumbers_cm-1": "93 151 172 215 284 291 324 382 478 548 568 611 689 728 737 775 787 872 890 997 1028 1034 1098 1116 1187 1274 1344 1445 1472 2988 3027 3106 3125", "poses_and_their_eV_above_it_on_the_structures_mesh": [["C to 1 Al and 2 Co (×3); C to 1 Al; C to 1 Co", 0.0], ["C to 2 Al and 1 Co (×2); C to 1 Co; C to 1 Al and 1 Co; C to 1 Al", 0.13], ["C to 1 Al and 2 Co; C to 1 Al and 1 Co (×2); C to 1 Al", 0.18], ["C to 1 Al and 2 Co (×2); C to 1 Al; C to 2 Al and 1 Co; C to 1 Co (×3)", 0.29]], "structure_Å": "C1 0.00 0.00 1.38; H2 -0.49 0.34 2.30; C3 1.26 -0.57 1.32; C4 2.08 -1.51 2.00; C5 3.31 -2.09 1.38; C6 3.46 -3.38 2.04; H7 4.43 -3.84 2.25; C8 2.40 -3.53 3.02; H9 2.30 -4.39 3.69; C10 1.59 -2.42 3.00; H11 0.68 -2.26 3.57; Al(s) -1.27 0.92 -0.05; Co(s) 1.24 0.76 -0.09; Co(s) -0.30 -1.37 -0.09; Al(s) 2.16 -1.52 -0.30; Co(s) 4.55 -1.52 -0.08; Co(s) 3.02 -3.77 -0.04"}, "run_times": ["a search for a fragment's poses with the learned potential PET-MAD (75 atoms): 484 s on 16 vCPUs (Intel Xeon).", "relaxations with a learned potential, and not DFT (75 atoms): 15 s on one shared H100.", "rev-vdW-DF2 relaxation of a slab, 6 runs (64 to 75 atoms): 17 to 146 s each on 16 vCPUs (AMD EPYC, Intel Xeon).", "rev-vdW-DF2 single point on a slab, with a search for lower electronic states, 3 runs (64 to 75 atoms): 11 to 772 s each on 16 vCPUs (AMD EPYC, Intel Xeon).", "r²SCAN+rVV10 single point on a slab, with a search for lower electronic states, 2 runs (64 to 75 atoms): 66 to 248 s each on 16 vCPUs (AMD EPYC, Intel Xeon).", "optB88-vdW single point on a slab, with a search for lower electronic states, 2 runs (64 to 75 atoms): 23 to 104 s each on 16 vCPUs (AMD EPYC, Intel Xeon).", "RPBE single point on a slab, with a search for lower electronic states, 2 runs (64 to 75 atoms): 18 to 66 s each on 16 vCPUs (AMD EPYC, Intel Xeon).", "rev-vdW-DF2 force constants of an adsorbate by finite differences in the DFT code, 2 runs (75 atoms): 529 to 534 s each on 16 vCPUs (Intel Xeon)."]}